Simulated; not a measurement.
{"formula": "NaBiCu2O4", "space_group": "P4/nmm", "property": "band gap", "method": {"name": "HSE06, without phonons or spin–orbit coupling, but for the values that name the coupling", "program": "dft", "known_error": "In our tests on nine magnetic oxides of copper, HSE06's gap was always wider than the measured one, by 1.4 eV on average."}, "notes": ["Whether the gap is direct is judged in the zone of the magnetic cell, which is twice as large as the crystal's primitive cell and folds its bands.", "Excitations within a partly filled d shell can absorb light far below this gap.", "That is with the moments along c, and is only an estimate, since a magnet's band edges may be other states in the two methods.", "The remaining notes are on the crystal's structure and ground state.", "r²SCAN binds monovalent Cu in oxides too weakly against divalent Cu and the metal, by about 0.1 eV for each Cu atom in our test against measurement. So it makes Cu₂O unstable against CuO and Cu, though the real one is stable.", "r²SCAN can choose the wrong magnetic order, or give one to a crystal that really has none."], "caution": "The crystal's structure or ground state is in some doubt; see the notes after the results.", "values": {"band_gap_eV": 2.69, "gap_type": "indirect", "least_direct_gap_eV": 2.87, "band_gap_with_spin_orbit_eV": 2.69, "sizes_of_the_largest_moments_within_atomic_spheres_μB": {"Cu": 0.69}}, "structure": {"origin_choice": 2, "cell": {"a": 7.296, "c": 4.168}, "sites": [["Na", "2a", 0.75, 0.25, 0], ["Bi", "2c", 0.25, 0.25, 0.0708], ["Cu", "4e", 0, 0, 0.5], ["O", "8i", 0.25, 0.5055, 0.3384]], "relaxed_in": "r²SCAN", "starting_structure": "a calculated one, made by putting other elements into a structure from the Materials Project or the Crystallography Open Database and relaxing it with the learned potential PET-OMat"}, "ground_state": {"method": "r²SCAN", "program": "dft", "energy_above_hull_meV_per_atom": 32, "band_gap_eV": 0.61, "band_gap_with_spin_orbit_eV": 0.61, "magnetic_order": "antiferromagnetic"}, "notes_on_the_results": {"notes": ["Spin–orbit coupling doesn't change the gap in r²SCAN on this structure, and so is taken not to change HSE06's.", "The coupling changes the ground state's gap by at most a third, and on average narrows its direct gaps by under a third of the least one, so the bands are taken not to be inverted by it.", "The remaining notes are on the crystal's structure and ground state.", "The ground state's band edges weren't searched for again with spin–orbit coupling, so its gap with that may be too wide."]}, "run_times": {"this_property": ["HSE06 single point with band energies (32 atoms, 3×3×3 k-mesh, bands at 6 k-points, spin-polarised): 83 s on 32 vCPUs (Intel Xeon)."]}}